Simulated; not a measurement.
{"material": "amorphous SiO₂/largely crystalline HfO₂ with an oxide layer of 50% Gd and 50% Ti", "family": "dipole layers between amorphous silica and largely crystalline hafnia", "design": {"dopant": "Gd", "codopant": "Ti", "share": 50}, "added_cations_1e14_per_cm2": {"Gd": 3.63, "Ti": 3.63}, "method": "Learned potentials made this structure. NEP89 quenched the two films, and PET-MAD relaxed them, and then, with every mass set to 25 u, melted the middle of the stack at 5000 K, held it at 3200 K for 4.5 ps, cooled it to 1400 K in 9 ps and then to 100 K, and relaxed it. r²SCAN in VASP at 420 eV (PAW, Γ point, dipole correction) then relaxed it for up to 12 steps, towards 0.12 eV/Å. Atoms tagged 0 stayed where the potentials put them, and those tagged 2 moved as one body. A threshold shift is the vacuum step of a blank, which is the same stack with a layer of HfO₂, less this stack's. The learned potential is poor for open 4f shells, so it melted Y in place of Gd, and only the DFT relaxation tells the two apart. There Gd is trivalent, with its 4f electrons held in the core, so their levels are left out of the gap. Our DFT code has no PAW file of Eu, Gd or Yb with 4f in the core, so VASP calculated these cells. The undoped ones are our DFT code's.", "check_against_measurements": "This method missed its check: for six elements, differences between mean shifts were 0.32 V off, where 0.25 was allowed and predicting no change gives 0.44. That supports a large change's direction, and not its size. The other quantities are unchecked. Measured with Gd alone, in other stacks: about −0.35 V from a cap of unknown dose, though +0.11 V without the gate's silicon overlayer (Caraveo-Frescas et al., Applied Physics Letters, 2012). Measured with Ti alone, in other stacks: about +0.25 V for 1 nm of its oxide (Maeng et al., Applied Physics Letters 96, 082905, 2010).", "limits": "There is no silicon channel, gate metal or fixed charge, and the layer was put at the interface by hand. The potentials have no explicit long-range electrostatics. PET-MAD's energies favour large dipoles more than r²SCAN's do, so it probably exaggerates differences between layers. The slab's free faces can set its gap. The melt's height is fixed by an assumed volume for each oxide, which the added thickness mostly repeats.", "note": "This is one small glass. Its step scatters from glass to glass by 0.6 to 1.2 V, depending on the layer, so only the mean of many is a prediction. A state's shares are of its weight inside VASP's PAW spheres, and another division would give other shares.", "zero_of_the_shifts": "The blank only adds HfO₂ to HfO₂, which should shift nothing, yet its vacuum step lies 0.26 ± 0.05 V from that of the stack with no layer, for an unknown cause. So the zero of these shifts is unsure by about that much, and those from the blank were mostly more negative than the measured ones.", "threshold_shift_of_all_cells_V": {"mean": -0.309, "standard_error": 0.072, "cells": 126, "mean_from_the_stack_with_no_layer": -0.04}, "r2SCAN": {"vacuum_step_hafnia_less_silica_eV": -0.246, "slab_gap_eV": 3.374, "highest_filled_state_shares": {"Si": 0.0, "O": 0.81, "Hf": 0.01, "Gd": 0.17, "Ti": 0.01}, "lowest_empty_state_shares": {"Si": 0.0, "O": 0.07, "Hf": 0.03, "Gd": 0.01, "Ti": 0.88}, "threshold_shift_V": -1.298, "largest_force_left_eV_per_angstrom": 0.159, "dopants": {"Gd": {"effective_coordination_number": 4.83, "oxygen_bond_angstrom": 2.274, "share_of_its_oxygens_on_Si": 0.19, "share_of_its_oxygens_on_Hf": 0.56}, "Ti": {"effective_coordination_number": 4.45, "oxygen_bond_angstrom": 1.882, "share_of_its_oxygens_on_Si": 0.12, "share_of_its_oxygens_on_Hf": 0.62}}, "Si_O_Si_bridges": 46, "oxygens_on_one_Si": 4, "O_O_bonds": 0}, "structure_from_the_learned_potentials": {"cell_angstrom": [10.5, 10.5, 29.0], "elements": "Si O Si Si Si O O O O Si O O Si O O O O O Si O O Si O O Si Si O Si O Si O O O O Si O O Si O Si O O O Si Si O Si Si Si O Si O O O Si O O O O O O O O Si O O O O O Si O O Hf O Hf O O O O O O Hf O O O Hf Hf O Hf O O Hf Hf Hf O O Hf O Hf O O Hf Hf Hf O Hf O O O Hf O O Hf Hf Hf O O O O O O Hf O O Hf O O O O O O O O O O Hf O O Hf Hf O O O O O O Gd O O O O O Ti O Ti O O Gd Gd Ti O O O Gd O Ti", "tags": "0000100111000100000111001101100111011011100001101100001110011011110010002212121222122121222221112111211221222211221221211221112222211111121111111111111111111111111111", "positions_angstrom": [[8.664, 9.329, 6.221], [10.185, 8.838, 6.16], [7.684, 6.596, 6.074], [7.259, 2.282, 8.5], [7.9, 8.855, 11.623], [2.057, 10.131, 6.142], [5.978, 1.662, 7.706], [2.362, 6.055, 11.373], [4.459, 7.486, 11.885], [2.735, 2.346, 9.122], [9.453, 3.037, 5.227], [3.985, 9.291, 7.617], [4.941, 5.082, 6.247], [10.173, 10.209, 9.659], [10.035, 4.465, 7.476], [1.264, 8.725, 8.206], [8.048, 9.364, 7.741], [1.68, 3.224, 8.273], [7.469, 8.053, 8.54], [3.916, 10.033, 12.459], [3.532, 7.346, 9.428], [2.316, 9.799, 12.262], [6.226, 5.941, 5.731], [8.746, 0.332, 5.61], [5.176, 4.338, 9.179], [3.808, 6.492, 10.78], [8.416, 2.32, 7.384], [9.217, 0.744, 10.494], [4.121, 3.134, 9.309], [5.539, 1.998, 6.16], [4.389, 0.881, 5.89], [10.475, 5.949, 12.366], [0.324, 7.607, 10.349], [7.982, 1.425, 9.687], [3.386, 0.126, 6.931], [2.159, 2.088, 10.627], [0.482, 5.002, 9.906], [2.026, 5.938, 6.094], [8.541, 10.346, 11.656], [4.951, 9.041, 11.73], [6.678, 3.679, 9.146], [6.88, 1.986, 5.237], [7.811, 8.13, 5.472], [4.512, 8.522, 8.918], [0.859, 4.606, 8.39], [10.133, 1.865, 11.228], [1.121, 2.02, 11.887], [1.22, 8.806, 6.584], [0.762, 6.177, 10.987], [4.864, 5.304, 10.46], [9.922, 4.499, 5.847], [8.8, 5.603, 5.452], [1.813, 5.718, 7.695], [5.887, 7.891, 8.4], [9.473, 6.759, 13.426], [1.194, 3.135, 13.046], [6.442, 9.127, 12.293], [4.932, 5.23, 7.85], [3.539, 5.602, 5.629], [1.998, 9.528, 10.689], [1.513, 0.647, 12.734], [0.9, 5.006, 5.331], [4.908, 9.474, 10.164], [0.796, 9.023, 9.708], [7.829, 8.222, 10.115], [8.351, 5.729, 13.948], [4.967, 3.49, 5.936], [1.839, 7.519, 5.841], [1.83, 8.729, 13.327], [8.409, 1.913, 5.813], [7.998, 6.759, 7.688], [3.024, 1.074, 8.175], [6.217, 5.21, 22.247], [7.329, 3.46, 21.957], [4.647, 10.41, 19.573], [10.05, 10.457, 21.759], [1.063, 3.636, 18.133], [7.66, 1.711, 23.771], [8.14, 10.435, 19.482], [4.851, 1.707, 23.723], [10.049, 3.453, 21.755], [3.553, 10.457, 23.346], [3.47, 3.251, 17.39], [2.081, 10.456, 21.954], [7.331, 10.462, 21.957], [2.201, 8.633, 18.084], [0.966, 1.707, 22.236], [8.241, 3.679, 19.342], [0.967, 8.707, 22.239], [2.409, 8.708, 23.768], [2.408, 1.71, 23.762], [8.805, 3.457, 23.344], [0.967, 5.206, 22.237], [10.184, 3.378, 19.621], [7.091, 9.084, 16.597], [7.394, 2.036, 16.699], [6.218, 8.711, 22.245], [5.922, 5.228, 20.114], [10.25, 7.036, 19.545], [8.698, 4.937, 16.876], [4.801, 10.46, 21.763], [4.673, 6.926, 19.637], [2.416, 5.159, 17.514], [8.804, 10.459, 23.346], [7.662, 5.208, 23.773], [2.0, 1.872, 17.956], [10.103, 1.708, 23.715], [4.852, 5.208, 23.722], [2.079, 6.957, 21.955], [6.215, 1.71, 22.246], [9.502, 0.065, 14.79], [5.97, 3.45, 18.202], [3.554, 6.956, 23.347], [3.551, 3.457, 23.346], [10.152, 10.454, 19.472], [10.048, 6.956, 21.755], [4.851, 8.707, 23.718], [3.635, 7.01, 17.787], [2.408, 5.207, 23.768], [3.783, 9.978, 17.574], [5.973, 1.736, 20.168], [8.807, 6.957, 23.347], [7.661, 8.713, 23.772], [0.86, 1.708, 20.11], [4.597, 3.423, 19.633], [3.478, 1.632, 19.411], [4.8, 6.958, 21.762], [10.103, 5.205, 23.712], [4.8, 3.457, 21.763], [2.08, 3.459, 21.95], [10.103, 8.702, 23.715], [6.804, 3.297, 14.466], [0.838, 8.716, 20.101], [6.046, 8.658, 20.067], [3.5, 8.668, 19.762], [7.532, 8.704, 18.494], [0.425, 5.205, 20.16], [7.329, 6.961, 21.962], [7.49, 1.762, 18.628], [7.284, 5.18, 18.237], [3.44, 5.094, 19.384], [8.312, 6.727, 19.15], [6.045, 0.149, 18.158], [1.274, 4.796, 15.601], [6.276, 5.208, 16.225], [9.57, 8.74, 18.389], [1.952, 6.92, 14.635], [8.736, 7.9, 12.556], [1.909, 8.458, 16.109], [3.614, 5.611, 15.793], [5.502, 0.756, 15.341], [1.157, 6.729, 18.122], [8.029, 4.492, 15.211], [6.057, 6.975, 18.071], [0.729, 3.246, 14.887], [9.423, 3.146, 14.867], [9.559, 1.693, 18.475], [7.842, 1.258, 14.775], [5.377, 2.997, 16.108], [5.395, 9.849, 16.424], [1.495, 1.816, 15.851], [1.189, 10.465, 17.984], [10.379, 7.322, 14.591], [0.93, 10.151, 15.082], [4.853, 8.194, 15.508], [5.004, 6.675, 16.4]]}, "structure_after_r2SCAN": {"cell_angstrom": [10.5, 10.5, 29.0], "elements": "Si O Si Si Si O O O O Si O O Si O O O O O Si O O Si O O Si Si O Si O Si O O O O Si O O Si O Si O O O Si Si O Si Si Si O Si O O O Si O O O O O O O O Si O O O O O Si O O Hf O Hf O O O O O O Hf O O O Hf Hf O Hf O O Hf Hf Hf O O Hf O Hf O O Hf Hf Hf O Hf O O O Hf O O Hf Hf Hf O O O O O O Hf O O Hf O O O O O O O O O O Hf O O Hf Hf O O O O O O Gd O O O O O Ti O Ti O O Gd Gd Ti O O O Gd O Ti", "tags": "0000100111000100000111001101100111011011100001101100001110011011110010002212121222122121222221112111211221222211221221211221112222211111121111111111111111111111111111", "positions_angstrom": [[8.664, 9.329, 6.221], [10.185, 8.838, 6.16], [7.684, 6.596, 6.074], [7.259, 2.282, 8.5], [7.85, 8.837, 11.629], [2.057, 10.131, 6.142], [5.978, 1.662, 7.706], [2.367, 6.055, 11.369], [4.509, 7.467, 11.859], [2.747, 2.345, 9.108], [9.453, 3.037, 5.227], [3.985, 9.291, 7.617], [4.941, 5.082, 6.247], [10.118, 10.136, 9.638], [10.035, 4.465, 7.476], [1.264, 8.725, 8.206], [8.048, 9.364, 7.741], [1.68, 3.224, 8.273], [7.469, 8.053, 8.54], [3.796, 9.956, 12.473], [3.541, 7.332, 9.417], [2.203, 9.695, 12.226], [6.226, 5.941, 5.731], [8.746, 0.332, 5.61], [5.187, 4.335, 9.177], [3.824, 6.484, 10.773], [8.416, 2.32, 7.384], [9.186, 0.7, 10.453], [4.132, 3.132, 9.283], [5.539, 1.998, 6.16], [4.389, 0.881, 5.89], [10.52, 5.947, 12.388], [0.282, 7.558, 10.313], [7.93, 1.365, 9.666], [3.386, 0.126, 6.931], [2.185, 2.024, 10.587], [0.482, 4.978, 9.908], [2.026, 5.938, 6.094], [8.541, 10.318, 11.66], [4.902, 9.048, 11.746], [6.694, 3.686, 9.129], [6.88, 1.986, 5.237], [7.811, 8.13, 5.472], [4.512, 8.522, 8.918], [0.859, 4.606, 8.39], [10.117, 1.857, 11.082], [1.093, 1.926, 11.786], [1.22, 8.806, 6.584], [0.76, 6.16, 10.98], [4.864, 5.286, 10.458], [9.922, 4.499, 5.847], [8.8, 5.603, 5.452], [1.813, 5.718, 7.695], [5.887, 7.891, 8.4], [9.323, 6.623, 13.378], [1.206, 3.054, 12.914], [6.406, 9.237, 12.305], [4.932, 5.23, 7.85], [3.539, 5.602, 5.629], [1.996, 9.468, 10.622], [1.35, 0.526, 12.605], [0.9, 5.006, 5.331], [4.885, 9.477, 10.172], [0.765, 8.98, 9.696], [7.785, 8.249, 10.11], [8.265, 5.459, 13.682], [4.967, 3.49, 5.936], [1.839, 7.519, 5.841], [1.643, 8.536, 13.146], [8.409, 1.913, 5.813], [7.998, 6.759, 7.688], [3.024, 1.074, 8.175], [6.057, 4.712, 21.765], [7.169, 2.962, 21.474], [4.538, 9.919, 19.115], [9.89, 9.96, 21.277], [0.884, 3.161, 17.741], [7.499, 1.213, 23.288], [7.961, 9.944, 18.966], [4.69, 1.21, 23.24], [9.889, 2.955, 21.272], [3.393, 9.959, 22.863], [3.28, 2.769, 17.075], [1.921, 9.959, 21.471], [7.17, 9.964, 21.475], [2.062, 8.122, 17.756], [0.805, 1.209, 21.754], [8.057, 3.178, 18.857], [0.807, 8.209, 21.756], [2.248, 8.21, 23.286], [2.248, 1.212, 23.28], [8.645, 2.959, 22.861], [0.807, 4.708, 21.755], [9.98, 2.895, 19.172], [6.848, 8.52, 16.148], [7.204, 1.639, 16.17], [6.058, 8.214, 21.763], [5.795, 4.733, 19.641], [10.068, 6.543, 19.109], [8.535, 4.391, 16.456], [4.641, 9.962, 21.28], [4.528, 6.415, 19.196], [2.251, 4.681, 17.154], [8.644, 9.962, 22.863], [7.501, 4.71, 23.29], [1.803, 1.389, 17.629], [9.942, 1.21, 23.233], [4.691, 4.711, 23.239], [1.919, 6.459, 21.472], [6.054, 1.213, 21.764], [9.127, -0.441, 14.518], [5.79, 2.964, 17.73], [3.393, 6.458, 22.864], [3.391, 2.959, 22.863], [9.95, 9.957, 19.011], [9.888, 6.458, 21.273], [4.691, 8.209, 23.236], [3.48, 6.496, 17.386], [2.248, 4.709, 23.285], [3.64, 9.46, 17.191], [5.836, 1.243, 19.682], [8.647, 6.46, 22.864], [7.501, 8.216, 23.29], [0.688, 1.213, 19.617], [4.43, 2.905, 19.164], [3.331, 1.105, 19.011], [4.64, 6.46, 21.28], [9.943, 4.708, 23.23], [4.64, 2.96, 21.281], [1.92, 2.961, 21.468], [9.943, 8.205, 23.232], [6.6, 2.946, 13.952], [0.668, 8.235, 19.632], [5.92, 8.184, 19.59], [3.385, 8.164, 19.363], [7.369, 8.186, 18.017], [0.216, 4.709, 19.706], [7.169, 6.463, 21.48], [7.314, 1.286, 18.093], [7.096, 4.683, 17.794], [3.306, 4.609, 19.005], [8.153, 6.228, 18.654], [5.883, -0.277, 17.644], [1.014, 4.47, 15.367], [6.128, 4.744, 15.8], [9.407, 8.246, 17.926], [1.798, 6.505, 14.273], [8.587, 7.751, 12.489], [1.826, 7.935, 15.815], [3.447, 5.063, 15.406], [5.296, 0.288, 14.9], [1.026, 6.248, 17.776], [7.869, 4.043, 14.776], [5.887, 6.48, 17.63], [0.527, 2.882, 14.68], [9.244, 2.705, 14.372], [9.382, 1.202, 18.009], [7.555, 0.808, 14.186], [5.144, 2.567, 15.617], [5.181, 9.357, 15.977], [1.252, 1.397, 15.568], [1.011, 9.956, 17.534], [10.182, 7.203, 14.572], [0.533, 9.612, 15.044], [4.597, 7.69, 15.034], [4.829, 6.191, 15.966]]}, "run_times": ["melt and quench of 2 cells with the learned potential PET-MAD, 64 runs (166 atoms): 3,699 to 5,642 s each on 4 vCPUs (AMD EPYC).", "r²SCAN relaxation in VASP, 128 runs (166 atoms): 1,316 to 18,866 s each on 16 vCPUs (AMD EPYC, Intel Xeon).", "HSE06 single point in VASP, 4 runs (166 atoms): 1,279 to 2,992 s each on 16 vCPUs (AMD EPYC, Intel Xeon)."]}